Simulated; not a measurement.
{"formula": "Na6Si3OS8", "space_group": "P2_1/c", "property": "the gap in a hybrid that is tuned to an exact condition in this crystal", "method": {"name": "an optimally tuned hybrid, starting from the crystal as relaxed in r²SCAN", "program": "Our DFT code; Quantum ESPRESSO 7.5 and the patched development version 8.0dev_s227 for the tuning; Wannier90 4.0.3", "run_in": "an optimally tuned hybrid", "in_general": "It is a PBE-based variant of Wing et al.'s hybrid (arXiv:2012.03278). Exact exchange has a share 1/ε∞ at long range. At short range it is tuned until removing an electron from a valence Wannier function costs its level's depth. Elements beyond Ni bring spin–orbit coupling. On 16 simple solids' measured cells, ours missed measured gaps by 0.13 eV on average, 0.4 at worst, allowing for omitted zero-point motion. Quantum ESPRESSO gives the energies, Wannier90 the function, pydefect the images' term and our DFT code the bands. Our own scripts find the share and the function's level and spread, and take spin–orbit coupling and off-mesh edges from a simpler hybrid.", "caveats": ["With r²SCAN's permittivity in place of a hybrid's, this version's gaps lay 0.1 eV under the published method's on average in 16 solids, and 0.3 eV under at most."]}, "notes": ["The crystal as relaxed in r²SCAN was calculated, with no atom moved, in a hybrid based on PBE whose share of exact exchange changes smoothly with the distance between electrons, from one value to another, and is half-way at 1.3 Å. That distance, set by a range parameter of 0.2 per bohr, is held fixed. Quantum ESPRESSO and Wannier90 tuned the share, and our DFT code gave the bands.", "This is the gap of a rigid lattice. Zero-point motion narrows MgO's by 0.5 eV and LiF's by 1.2 (Miglio et al., arXiv:2011.12765; Engel et al., arXiv:2205.04265)."], "values": {"band_gap_by_the_optimally_tuned_hybrid_in_eV": 6.02, "excess_of_the_least_direct_gap_over_the_band_gap_by_the_optimally_tuned_hybrid_in_eV": 0.09, "tuned_share_of_exact_exchange_at_short_range_in_%": 42.6, "spread_of_the_Wannier_function_that_it's_tuned_on_in_Å²": 2.12}, "structure": {"cell": {"a": 6.798, "b": 14.33, "c": 17.489, "beta": 112.23}, "sites": [["Na", "4e", 0.0105, 0.0744, 0.0888], ["Na", "4e", 0.0712, 0.6521, 0.8626], ["Na", "4e", 0.1024, 0.1861, 0.3256], ["Na", "4e", 0.2739, 0.0622, 0.5277], ["Na", "4e", 0.3485, 0.5011, 0.2919], ["Na", "4e", 0.4592, 0.1726, 0.9869], ["Si", "4e", 0.1911, 0.6462, 0.6509], ["Si", "4e", 0.3043, 0.643, 0.1246], ["Si", "4e", 0.4884, 0.2321, 0.1754], ["O", "4e", 0.1874, 0.7417, 0.1295], ["S", "4e", 0.0869, 0.5381, 0.1229], ["S", "4e", 0.1026, 0.1164, 0.843], ["S", "4e", 0.2092, 0.2464, 0.072], ["S", "4e", 0.2464, 0.6757, 0.3417], ["S", "4e", 0.2863, 0.5622, 0.574], ["S", "4e", 0.4116, 0.141, 0.2603], ["S", "4e", 0.4179, 0.6357, 0.0301], ["S", "4e", 0.4365, 0.6289, 0.775]], "relaxed_in": "r²SCAN", "starting_structure": "a measured one from the Crystallography Open Database"}, "notes_on_the_results": {"notes": ["At long range the share is 29.2%, the inverse of the electronic permittivity, which by perturbation theory in r²SCAN is 3.42, the mean of the principal values 3.26, 3.45 and 3.56.", "The share at short range was tuned on a Wannier function of the topmost isolated valence bands (21 per formula unit). Of the functions nearest to S, which make up 97% of the levels near the valence top, it had the highest mean level in a first trial. Its centre is at S, and its spread is 2.12 Å².", "In exact theory, taking an electron out of the highest filled level costs just that level's depth. A solid's bands are too spread out to show whether a hybrid obeys this, so it is asked of the function. In a cell of 144 atoms, with 0.41 eV added for the hole's periodic images, taking the electron out cost 0.22 eV more than the depth at a share of 32%, and 0.01 eV more than the depth at a share of 42%. A straight line through those gives the tuned share, 42.6%. An error of a tenth in the images' term would move that by 2.0 points.", "Band gap in the tuned hybrid, without spin–orbit coupling: 6.02 eV, indirect, from the zone-boundary point k = (0.5, 0, 0) to Γ. The least direct gap is 6.12 eV, at Γ. Here k is in the reciprocal axes of the conventional cell."]}, "run_times": {"this_calculation": ["Our DFT code, r²SCAN DFPT permittivity and Born charges with their ground state (72 atoms, 8 k-points, further k-points of its own for the field's response): 2.8 min on 16 vCPUs (Intel Xeon).", "pydefect, image-charge correction: 2 s on 4 vCPUs (AMD EPYC).", "Our DFT code, PBE-based global hybrid single point with band energies (72 atoms, 4 k-points, bands at 7 k-points): 26 min on 32 vCPUs (AMD EPYC).", "Our DFT code, range-separated hybrid single point (72 atoms, 4 k-points): 3.9 min on 32 vCPUs (AMD EPYC)."]}}